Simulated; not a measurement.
{"formula": "Sb2Te3", "space_group": "R-3m", "property": "the gap's shift by zero-point motion and by warming, and its slope", "method": {"name": "the gap with temperature, starting from the crystal as relaxed in r²SCAN+rVV10", "program": "VASP 6.6.1; our DFT code; the learned potential PET-OMAD", "settings": {"functional": "r2SCAN"}, "run_in": "r²SCAN", "in_general": "Second-order perturbation theory (Allen, Heine and Cardona, non-adiabatic) shifts the ground state's band edges by PBEsol's or r²SCAN's harmonic phonons, corrected for long polar waves. Thermal expansion comes from a learned potential, which relaxes the crystal itself, and its effect from the ground state's method. Anharmonicity, spin–orbit coupling and excitons are omitted. PBE's zero-point shifts mostly lie within 25% of measured ones (Miglio and others, 2020), and slopes are usually too gentle. A run that names no functional takes r²SCAN where the tool allows that for the crystal, and otherwise PBEsol. In our tests on 15 crystals, r²SCAN's zero-point shifts were 40% over measured ones at the median. PBEsol's shifts are ABINIT's or Quantum ESPRESSO 7.5's, with our own pseudopotentials. r²SCAN's are VASP's, from displaced supercells. Our scripts join the sums and work out α, the expansion, supercells' force constants and, outside ABINIT, the longest waves."}, "caution": "Some of these results are doubtful; see the notes after them.", "values": {"zero-point_shift_of_the_gap_with_r²SCAN's_phonons_in_meV": null, "shift_of_the_gap_at_300_K_from_the_static_crystal's_with_r²SCAN's_phonons_in_meV": null, "change_of_the_gap_with_temperature_near_300_K_with_r²SCAN's_phonons_in_meV/K": null, "change_of_the_gap_with_temperature_near_300_K_at_a_fixed_lattice_with_r²SCAN's_phonons_in_meV/K": null, "zero-point_shift_of_the_gap_at_a_fixed_lattice_with_r²SCAN's_phonons_in_meV": null, "shift_of_the_gap_at_300_K_at_a_fixed_lattice_with_r²SCAN's_phonons_in_meV": null, "band_gap_at_300_K_with_r²SCAN's_phonons_in_eV": null, "Fröhlich_coupling_α_of_the_more_strongly_coupled_carrier_with_r²SCAN's_phonons": null}, "structure": {"cell": {"a": 4.284, "c": 31}, "sites": [["Sb", "6c", 0, 0, 0.3971], ["Te", "3a", 0, 0, 0], ["Te", "6c", 0, 0, 0.2148]], "relaxed_in": "r²SCAN+rVV10", "starting_structure": "a measured one from the Crystallography Open Database"}, "notes_on_the_results": {"notes": ["The gap with temperature, by the non-adiabatic theory of Allen, Heine and Cardona in VASP, with r²SCAN's electrons and harmonic phonons in the ground state's own cell: not settled. In r²SCAN a phonon branch is imaginary or nearly so between the wave vectors that were calculated. Either the crystal is close to a distortion or the interpolation fails, and harmonic averages can't be trusted. What was calculated follows, but may be far off, and counts as no value. Between the ground state's band edges this calculation has a gap of 0.30 eV.", "At a fixed lattice, zero-point motion moves the valence edge (at Γ) by −7 meV and the conduction edge (at Γ) by −15, and so the gap by −8. At 300 K these are −68, −76 and −9 meV.", "For comparison, the long-range field of polar phonons alone would bind a hole by 2 meV (α = 0.16, with ⟨√m⟩² = 0.086 electron masses), and an electron by 3 meV (α = 0.19, with ⟨√m⟩² = 0.12 electron masses). That is Fröhlich's αħω, with ε∞ = 38.2, ε₀ = 146.0 and a mean polar phonon of 16 meV. The Born charges and ε∞ are by perturbation theory in our DFT code, with r²SCAN.", "The phonons' mean energy is 11 meV. The atoms' root mean square displacements along one axis at 0 and 300 K are, in pm: Sb 4.6 and 15.5; Te 4.3 and 13.3.", "The thermal expansion is by the quasi-harmonic approximation to first order, in the learned potential PET-OMAD, on a structure that the potential relaxed and DFT didn't. Put on the ground state's own cell, it changes the volume by +0.25% at 0 K and +1.12% at 300 K, by which temperature it has changed a by +1.56% and c by −1.96%. In r²SCAN+rVV10 that moves the gap by −15 and −110 meV, with a slope of −0.372 meV/K near 300 K. That expansion may be far off, as the learned potential that gives it has no dispersion, which layers, chains and molecules need.", "At a fixed lattice, the gap changes by −0.008 meV/K near 300 K. With the expansion's −15 and −110 meV, its shifts at 0 and 300 K would be −23 and −118 meV, with a slope of −0.381 meV/K, but those totals count as no value. None of these shifts is settled.", "The phonons were calculated in one supercell, of 135 atoms and with one wave vector for its electrons, and interpolated to a mesh of 26×26×26, with a correction for longer polar waves. Halving that mesh moves the shifts at 0 and 300 K by 4 and 2 meV, and the slope by 0.01 meV/K. Another valley lies close to the conduction edge, and may shift differently. The gap is narrower than any on which the supercell's one wave vector has been tested, so that may screen the vibrations wrongly. Some phonons come out imaginary or next to zero from the interpolation, and the imaginary ones are left out. Spin–orbit coupling is left out, which with Sb and Te can change an edge and its shift.", "A second run, in a wider supercell, could outlast the 20 hours that a run is given here."]}, "run_times": {"this_calculation": ["Our DFT code, r²SCAN single point (5 atoms, 338 k-points): 5 s on 4 vCPUs (Intel Xeon).", "Our DFT code, r²SCAN DFPT permittivity and Born charges with their ground state, 2 runs (5 atoms): 59 min (338 k-points, 12,544-point non-uniform k-mesh for the field's response in a reduced basis) and 61 min (968 k-points, 14,400-point non-uniform k-mesh for the field's response in a reduced basis) on 32 vCPUs (AMD EPYC).", "The learned potential PET-OMAD, relaxation, and quasi-harmonic phonons in supercells (5-atom unit cell): 41 s on 4 vCPUs (AMD EPYC).", "Our DFT code, r²SCAN+rVV10 single point, 4 runs (5 atoms, 338 k-points): 10 to 12 s each on 4 vCPUs (Intel Xeon), summing to 43 s.", "Our DFT code, r²SCAN+rVV10 single point with band energies, 7 runs (5 atoms): from 11 s (169 k-points, bands at 19 k-points) to 24 s (169 k-points, bands at 11 k-points) on 4 vCPUs (Intel Xeon), summing to 1.9 min.", "Our DFT code, r²SCAN+rVV10 single point with band energies (5 atoms, 338 k-points, bands at 156 k-points): 18 s on 16 vCPUs (Intel Xeon)."]}}